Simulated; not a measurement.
{"material": "amorphous Ge₄₂Se₅₈", "family": "selector and phase-change alloys", "design": {"base": "Se", "second": "Ge", "second_percent": 42, "third": null, "third_percent": 0, "fourth": null, "fourth_percent": 0}, "nominal_atomic_percent": {"Ge": 42.0, "Se": 58.0}, "method": "A learned potential (a NEP) cooled 6 melts of about 100 atoms (starting temperature 1200 K) at 0.7 K/ps, under 0.3 GPa, and another, PET-MAD, annealed them. r²SCAN+rVV10 then relaxed each glass's atoms and volume at 0 K. The melts were cooled under a load, which was chosen to bring six trial glasses near their measured densities. So fast a quench leaves more disorder than a real glass has, and the composition may really crystallise or unmix. VASP then calculated the cells in r²SCAN+rVV10 at one k-point, without spin. A learned potential proposes how the ions follow a strain or a field, and directions in which it slides are pinned. That can leave one cell's modulus a fifth too high. The moduli are Voigt's averages, an upper bound. Neighbours are counted within 0.4 Å of the sum of their covalent radii but not across four-membered rings, and their means are over the atoms. The mean bond length averages each kind of bond's median. The formation energy is from the elements' crystals and molecules, with no correction. The electrons' responses are plain r²SCAN's. The spectrum is of independent electrons on a finer mesh, with the empty bands raised by HSE06's shift. Tauc's line is fitted where α is 100,000 to 400,000 per cm. The index is at 1550 nm, from that spectrum alone. The index leaves out the defects' absorption, below the Tauc gap or under 0.25 eV in r²SCAN. A nearly gapless cell's index can be a fifth from the others'.", "check_against_measurements": {"summary": "Against measurements on chalcogenide films and glasses, this method's mean error, and its root-mean-square error in a change, were: density 3% low and 4% (32 cases, and 1 with no value); Young's modulus 14% low and 20% (32 cases); index 7% high and 11% (18 cases); dielectric constant κ 4% high and 24% (8 cases, and 2 with no value); Tauc gap 22% low and 29% (27 cases). Over amorphous materials of all sorts, they were 1% high and 2% for 50 bond lengths, and 1% high and 13% for 53 coordination numbers. Between like materials the Tauc gap did no better than predicting no change. There were too few cases to judge dielectric constant κ. No formation energy or thermal conductivity was compared.", "properties": {"density": {"bar": "met", "least_change_taken_as_resolved": "10%"}, "Young's modulus": {"bar": "missed, with an error in a change of 20%, against a bar of 13% and 44% for predicting no change", "least_change_taken_as_resolved": "22%"}, "refractive index": {"bar": "missed, with an error in a change of 11%, against a bar of 3.5% and 22% for predicting no change", "least_change_taken_as_resolved": "13%"}, "mean bond length": {"bar": "missed, with an error in a change of 2.7% among films, against a bar of 2% and 22% for predicting no change", "least_change_taken_as_resolved": "4%"}, "mean coordination number": {"bar": "missed, with an error in a change of 13% (15% among films), against a bar of 10% and 69% for predicting no change", "least_change_taken_as_resolved": "17%"}}, "failed": {"Tauc gap, between like materials": "an error in a change of 29%, against a bar of 9% and 24% for predicting no change"}}, "remarks": ["Tauc's line is fitted to the cells' mean r²SCAN spectrum of independent electrons, raised by that much, where α is 100,000 to 400,000 cm⁻¹."], "density_g_per_cm3": {"mean": 4.529, "standard_error": 0.017, "cells": 6}, "youngs_modulus_gpa": {"mean": 22.251, "standard_error": 0.807, "cells": 6}, "refractive_index": {"mean": 2.886, "standard_error": 0.035, "cells": 4}, "static_dielectric_constant": {"mean": 14.056, "standard_error": 0.726, "cells": 4}, "tauc_gap_ev": {"mean": 1.278, "standard_error": 0.034, "cells": 4}, "mean_coordination": {"mean": 2.82, "standard_error": 0.007, "cells": 6}, "mean_bond_length_angstrom": {"mean": 2.43, "standard_error": 0.005, "cells": 6}, "formation_energy_ev_per_atom": {"mean": -0.168, "standard_error": 0.002, "cells": 6}, "neighbours": {"Ge": {"Ge": {"number": 0.389, "median_distance_angstrom": 2.545}, "Se": {"number": 3.163, "median_distance_angstrom": 2.423}}, "Se": {"Ge": {"number": 2.29, "median_distance_angstrom": 2.423}}}, "spectrum": {"note": "Near and below the gap it includes the defect states that so fast a quench leaves.", "photon_energy_ev": [0.3, 0.8, 1.3, 1.8, 2.3, 2.8, 3.3, 3.8, 4.3], "epsilon_2": [0.0, 0.0, 0.105, 1.797, 3.81, 5.556, 6.932, 8.453, 9.549]}, "notes_on_the_results": {"remarks": ["HSE06's highest filled and lowest empty levels at Γ, which may be a defect's, lie 1.37, 1.63, 1.35, 1.33 eV apart in the cells. It puts the six levels on each side of the gap 0.46 eV further apart, on average, than r²SCAN does.", "The cells' own indices are 2.850, 2.820, 2.980, 2.892, and those cells' mean density is 4.525 g/cm³."]}, "run_times": ["melt and quench on a learned NEP in LAMMPS, and an anneal on PET-MAD-S 1.6, 6 runs (100 atoms): 879 to 1,271 s each on 4 vCPUs (AMD EPYC).", "r²SCAN+rVV10 relaxation in VASP, 6 runs (100 atoms): 599 to 1,491 s each on 16 vCPUs (AMD EPYC, Intel Xeon).", "r²SCAN response to a field in VASP, 4 runs (100 atoms): 952 to 1,137 s each on 16 vCPUs (Intel Xeon).", "r²SCAN+rVV10 force constants in VASP, 4 runs (100 atoms): 426 to 960 s each on 16 vCPUs (AMD EPYC, Intel Xeon).", "r²SCAN+rVV10 elastic constants in VASP, 6 runs (100 atoms): 595 to 1,159 s each on 16 vCPUs (AMD EPYC, Intel Xeon).", "HSE06 levels in VASP, 4 runs (100 atoms): 144 to 221 s each on 16 vCPUs (AMD EPYC, Intel Xeon).", "r²SCAN optical spectrum in VASP, 4 runs (100 atoms): 330 to 411 s each on 16 vCPUs (Intel Xeon)."]}